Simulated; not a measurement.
{"formula": "ScMgB", "space_group": "R-3m", "property": "Bader charges", "method": {"name": "r²SCAN, with Bader's analysis of the density", "program": "our DFT code", "known_error": "In our tests on over 100 crystals, our DFT code's and VASP's mean charges of an element differed by 0.01 e in the median, and by about 0.3 e at most, in perchlorates, where our DFT code's match a calculation with all the electrons."}, "notes": ["A Bader charge is not an oxidation state: in a salt it's usually smaller, and in an alloy it also counts how the atoms share the space.", "Our own script averages the atoms' charges, and gives any maximum of the density on a bond between two like atoms of a non-metal or metalloid to those atoms.", "Electrons between the atoms, as in an electride, count as an atom's unless the density has a maximum there."], "caution": "The crystal's structure or ground state is in some doubt; see the notes after the results.", "values": {"mean_charges_e": {"Sc": 1.3, "Mg": -0.28, "B": -1.02}, "mean_basin_volumes_Å3": {"Sc": 13.2, "Mg": 25.3, "B": 11.8}}, "structure": {"cell": {"a": 3.174, "c": 34.53}, "sites": [["Sc", "6c", 0, 0, 0.0495], ["Mg", "6c", 0, 0, 0.2048], ["B", "6c", 0, 0, 0.3332]], "relaxed_in": "r²SCAN", "starting_structure": "a calculated one from the Alexandria database"}, "ground_state": {"method": "r²SCAN", "program": "our DFT code", "energy_above_hull_meV_per_atom": 23, "magnetic_order": "ferromagnetic", "kind_of_order_is_decided_in_this_method": false}, "notes_on_the_results": {"notes": ["The remaining notes are on the crystal's structure and ground state.", "The magnetic order is undecided, since the lowest states are too close to rank with confidence. DFT often gives a metal weak moments that the real one lacks, so this one's may not be real."]}, "run_times": {"this_property": ["Our DFT code, r²SCAN single point with Bader charges (6 atoms, 1,024 k-points, spin-polarised): 36 s on 4 vCPUs (AMD EPYC)."]}}